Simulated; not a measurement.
{"formula": "PtSeS", "space_group": "P3m1", "property": "lattice thermal conductivity", "of": {"temperature_K": 300}, "method": {"name": "the phonons' Boltzmann equation with three-phonon, four-phonon and isotope scattering, and wave-like tunnelling between branches, on forces from r²SCAN+rVV10", "program": "The DFT code, phono3py 4.13 and FourPhonon 1.3, with our own scripts for the force constants", "known_error": "In our test of r²SCAN+rVV10 near 300 K on 14 crystals of layers or chains, and none of molecules, it was typically a factor of 1.4 from the measured value, and mostly too high."}, "notes": ["Se and S are ordered here on sites with like surroundings, over which a real sample may mix them at random. The conductivity is the ordered model's. Scattering by disorder is left out, so the disordered alloy's may be several times lower, above all where it mixes unlike masses.", "The conductivity is a mean over directions, for the perfect lattice as it is at 0 K, whether or not that survives to this temperature.", "The force constants were fitted to the forces in 128 randomly displaced supercells, without the long-range forces of Born charges, for which the crystal's gap in r²SCAN+rVV10 is too narrow.", "Across weak bonds the value is the least sure: in three layered crystals, other random supercells moved it by 11 to 24%, and the ratio of the best direction to the worst by up to 37%.", "The strongest bonds set the cubic forces' share, which says little of a loosely held atom.", "The carriers' medians are weighted by the heat that each mode carries, and that of the free path needn't be the product of the other two. These medians follow whichever modes still carry the heat, so more scattering can raise them.", "The carriers' speed along a direction is only its part that way, and the figures that name no direction are of the mean.", "Branches are counted from the lowest at each wavevector.", "The phonons' mesh has 6,615 wavevectors, and a listed mode's share of the heat is that of all its equivalent wavevectors together. The modes nearest Γ also stand for the longer waves that the mesh misses, so their shares, and those of the lowest frequencies, depend on the mesh.", "The grains' walls are taken to scatter every phonon. The values by axis within one grain include tunnelling.", "Wavevectors q are in the reciprocal axes of the conventional cell.", "The values leave out spin–orbit coupling."], "caution": "The crystal's structure or ground state is in some doubt; see the notes after the results.", "structure": {"cell": {"a": 3.641, "c": 5.179}, "sites": [["Pt", "1a", 0, 0, 0], ["Se", "1b", "1/3", "2/3", 0.256], ["S", "1c", "2/3", "1/3", 0.7678]], "relaxed_in": "r²SCAN+rVV10", "starting_structure": "a calculated one from the Materials Project"}, "values": {"conductivity_W_per_m_K": 56, "conductivity_by_axis_W_per_m_K": {"a": 82, "b": 82, "c": 4.0}, "isotopically_pure_conductivity_W_per_m_K": 59, "conductivity_in_100_nm_grains_W_per_m_K": 22, "conductivity_by_axis_within_one_100_nm_grain_W_per_m_K": {"a": 32, "b": 32, "c": 1.6}, "frequency_below_which_heat_is_carried_in_100_nm_grains_cm-1": {"50%": 84, "90%": 134}, "percent_of_heat_by_the_lowest_three_branches_in_100_nm_grains": 97, "lattice_thermal_diffusivity_mm2_per_s": 29, "isochoric_heat_capacity_MJ_per_m3_K": 1.91, "heat_carriers": {"median_free_path_nm": 150, "median_speed_km_per_s": 2.8, "median_lifetime_ps": 35, "percent_of_heat_capacity_that_carries_half_the_heat": 5.5}, "heat_carriers_along_the_best_direction": {"median_speed_km_per_s": 2.4, "median_lifetime_ps": 34, "percent_of_heat_capacity_that_carries_half_the_heat": 3.6}, "heat_carriers_along_the_worst_direction": {"median_speed_km_per_s": 0.83, "median_lifetime_ps": 57, "percent_of_heat_capacity_that_carries_half_the_heat": 0.58}, "frequency_below_which_heat_is_carried_cm-1": {"50%": 76, "90%": 121}, "percent_of_heat_by_frequency_cm-1": {"0 to 20": 3, "20 to 40": 10, "40 to 60": 22, "60 to 80": 20, "80 to 100": 20, "100 to 120": 13, "120 to 140": 7, "over 140": 4}, "percent_of_heat_by_branch": {"1": 25, "2": 38, "3": 37, "4": 0, "5": 0, "6": 0, "7 to 9": 1}, "modes_that_carry_the_most_heat": [{"branch": 3, "at": "q = (1/21, 0, 1/15)", "equivalent_wavevectors": 6, "frequency_cm-1": 24, "speed_km_per_s": 4.4, "lifetime_ps": 310, "percent_of_heat": 1.5}, {"branch": 3, "at": "q = (1/21, 0, 0)", "equivalent_wavevectors": 6, "frequency_cm-1": 24, "speed_km_per_s": 4.8, "lifetime_ps": 160, "percent_of_heat": 1.1}, {"branch": 3, "at": "q = (1/21, 1/21, 1/15)", "equivalent_wavevectors": 12, "frequency_cm-1": 42, "speed_km_per_s": 4.5, "lifetime_ps": 110, "percent_of_heat": 0.9}, {"branch": 3, "at": "q = (2/21, 0, 1/15)", "equivalent_wavevectors": 6, "frequency_cm-1": 47, "speed_km_per_s": 4.6, "lifetime_ps": 220, "percent_of_heat": 0.9}, {"branch": 1, "at": "q = (0, 0, 1/15)", "equivalent_wavevectors": 2, "frequency_cm-1": 7, "speed_km_per_s": 1.7, "lifetime_ps": 3300, "percent_of_heat": 0.9}, {"branch": 3, "at": "q = (2/21, 0, 0)", "equivalent_wavevectors": 6, "frequency_cm-1": 48, "speed_km_per_s": 4.6, "lifetime_ps": 180, "percent_of_heat": 0.8}, {"branch": 2, "at": "q = (0, 1/21, 1/15)", "equivalent_wavevectors": 6, "frequency_cm-1": 13, "speed_km_per_s": 2.4, "lifetime_ps": 480, "percent_of_heat": 0.7}, {"branch": 3, "at": "q = (1/21, 1/21, 0)", "equivalent_wavevectors": 6, "frequency_cm-1": 41, "speed_km_per_s": 4.6, "lifetime_ps": 150, "percent_of_heat": 0.7}], "heat_capacity_weighted_anharmonic_linewidth_percent_of_frequency": 0.3, "cubic_forces_at_classical_thermal_displacements_percent_of_harmonic": 13, "four_phonon_percent_of_heat_carrying_phonons_scattering": 4, "tunnelling_percent_of_conductivity": 0}, "ground_state": {"method": "r²SCAN+rVV10", "program": "dft", "energy_above_hull_meV_per_atom": 11, "magnetic_order": "none"}, "notes_on_the_results": {"notes": ["The conductivity would be 7% higher without four-phonon scattering, and 32% lower in the relaxation-time approximation.", "Our own correction for the longest sound waves, which phono3py's mesh samples poorly, gives 3% of the conductivity.", "By the fitted force constants, the lowest optical mode at Γ is 208 cm⁻¹, moving the atoms mostly perpendicular to c, with 74% of its kinetic energy on Se and 20% on Pt; and the lowest mode of the waves that double the cell, at A, is 32 cm⁻¹, moving the atoms mostly perpendicular to c, with 68% of its kinetic energy on Pt and 24% on Se. Under 40 cm⁻¹ the fit can be off by tens of cm⁻¹, and can hide a weak instability. A mode can be low because its atoms are heavy, so these shares needn't show which atom is held most loosely.", "A separate calculation of its harmonic spectrum, by frozen waves, found no imaginary mode at its own wavevectors.", "The remaining notes are on the crystal's structure and ground state.", "In r²SCAN+rVV10, a gap as narrow as this crystal's is often half the real one, or less."]}, "run_times": {"this_property": ["Drawing of randomly displaced supercells: 1 s on 4 vCPUs (AMD EPYC).", "r²SCAN+rVV10 single point, 94 runs: from 6 s (18 atoms, 48 k-points) to 59 s (30 atoms, 90 k-points) on 16 vCPUs, summing to 23 min.", "r²SCAN+rVV10 single point, 6 runs (30 atoms): from 3 s (42 k-points) to 5 s (100 k-points) on one H100 GPU, summing to 22 s.", "r²SCAN+rVV10 single point, 32 runs: from 23 s (21 atoms, 48 k-points) to 3.4 min (21 atoms, 70 k-points) on 4 vCPUs, summing to 32 min.", "phono3py and FourPhonon, phonon Boltzmann transport with three-phonon scattering and randomly sampled four-phonon processes, after a fit of force constants to given forces (3 atoms, 6,615 three-phonon q-points): 6.6 min on 16 vCPUs (Intel Xeon).", "Together these used 10 vCPU-hours and 22 s of an H100."]}}